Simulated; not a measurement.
{"formula": "ScMgAu2Si2", "space_group": "P-6m2", "property": "surface energy and work function", "of": {"face": "(1 0 -1 0)", "terminations": ["Mg (out of ScMg), with 2 Au at 1.21 Å beneath it as cut", "Sc (out of ScMg), with 2 Si at 1.21 Å beneath it as cut"]}, "method": {"name": "r²SCAN on a slab", "program": "dft", "known_error": "In our r²SCAN tests, work functions were 0.2 eV too low on average and up to 0.7 (37 faces of 16 crystals), and five elements' mean surface energies within 21% of measurement; compounds' are untested."}, "notes": ["The surface stress is rough: in our test on one face of a metal, it went from 0.8 to 1.9 N/m with the mesh and the thickness.", "The cut shares one plane's atoms unevenly between the two sides, and a face that ends in a whole plane can have very different values.", "The cut breaks 13.8 Mg–Si (3.19 Å), 13.8 Sc–Au (3.11 Å), 6.9 Au–Si (2.49 Å), 6.9 Mg–Au (2.84 Å), 6.9 Sc–Mg (3.45 Å) and 6.9 Sc–Si (2.78 Å) bonds per nm², for the two new faces together.", "The slab's two sides differ, so its energy and stress are their means, and any pair of numbers is in the order of the terminations.", "The slab is bare and stoichiometric. A learned potential (PET-OMat) chose its cut and starting positions, from which r²SCAN relaxed it, with its middle held. A reconstruction may have been missed, and no other thickness was tried.", "The values leave out spin–orbit coupling."], "values": {"mean_surface_energy_J_per_m2": 1.32, "work_function_eV": [3.39, 2.88], "mean_tensile_surface_stress_averaged_over_directions_N_per_m": -0.8, "outer_atoms_move_out_from_slab_middle_A": [{"Mg": -0.5}, {"Sc": -0.27}]}, "structure": {"cell": {"a": 4.189, "c": 6.906}, "sites": [["Sc", "1a", 0, 0, 0], ["Mg", "1b", 0, 0, 0.5], ["Au", "2h", "1/3", "2/3", 0.2832], ["Si", "2i", "2/3", "1/3", 0.1978]], "relaxed_in": "r²SCAN", "starting_structure": "a calculated one, made by putting other elements into a structure from the Materials Project or the Crystallography Open Database and relaxing it with the learned potential PET-OMat", "slab": {"atoms": 24, "thickness_A": 14.5, "surface_cell": {"a": 4.19, "b": 6.91, "gamma": 90.0}}}, "ground_state": {"method": "r²SCAN", "program": "dft", "energy_above_hull_meV_per_atom": 0, "magnetic_order": "none"}, "notes_on_the_results": {"notes": ["Another cut of this face gives 1.54 J/m², as the mean of its two sides."]}, "run_times": {"this_property": ["The learned potential PET-OMat, first guess at the structure, which DFT may not use (6 atoms): 8 s on 4 vCPUs (Intel Xeon).", "The learned potential PET-OMat, screening and relaxations of candidate slabs, 3 runs (at most 112 atoms): from 60 s (1 face) to 2.5 min (12 faces) on 16 vCPUs, summing to 4.5 min.", "r²SCAN relaxation in a fixed cell, 6 runs (cell with vacuum): from 14 s (12 atoms, 81 k-points, 5 steps) to 2.8 min (60 atoms, 25 k-points, 7 steps) on 16 vCPUs, summing to 6.7 min.", "r²SCAN single point, 4 runs: from 12 s (6 atoms, 1,690 k-points) to 69 s (6 atoms, 1,911 k-points) on 4 vCPUs (AMD EPYC), summing to 2.4 min.", "r²SCAN single point, 7 runs: from 19 s (12 atoms, 1,040 k-points) to 4.5 min (60 atoms, 49 k-points, cell with vacuum) on 16 vCPUs, summing to 10 min.", "Together these used 5.9 vCPU-hours.", "These runs were for 6 cuts of its faces together."]}}